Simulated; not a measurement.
{"material": "amorphous Sc₀.₈La₀.₂O₁.₅ on GaN", "family": "amorphous insulators on GaN and silicon carbide", "design": {"channel": "GaN", "host": "Sc", "guest": "La", "share": 0.2, "nitrogen": 0}, "what": "one periodic stack of amorphous Sc₀.₈La₀.₂O₁.₅ and GaN(0001), with two interfaces", "formula": "Ga120La9Sc35H18N120O75", "method": "Quenched from the melt with the learned potential PET-MAD, and partly relaxed in r²SCAN with the channel's inner planes held. The barriers use this stack's line-up, HSE06 edges for the channel, and dielectric-dependent PBE0 edges for the vibrating glass. The channel is two mirrored halves, whose backs are capped with hydrogen and face each other across a gap.", "check_against_measurements": {"summary": "Barriers for holes were compared with 18 photoemission values from three groups, mostly of simple oxides on GaN. A change of insulator within one group's values was 0.63 eV off, against 1.03 eV for predicting no change, but among the metal oxides alone it was hardly better than predicting no change. Barriers for electrons failed the same check (1.6 eV off, no better than no change), and oxynitrides, the interface's own dipole and the other properties are unchecked.", "properties": {"barrier for holes": {"bar": "missed, with an error in a change of 0.63 eV, where 0.5 was allowed and predicting no change gives 1.03", "least_change_taken_as_resolved": "0.65 eV"}}, "failed": {"barrier for electrons": "an error in a change of 1.63 eV, against a bar of 0.50 and 1.60 for predicting no change"}}, "known_limit": "Against 12 measured cases on GaN and SiC, ten of this method's conduction edges were within about 0.8 eV, as often high as low. MgO's was about 3 eV too low, and that of an oxide of Al and Ti 1.5 eV too high. So a change in the barrier for electrons between insulators was no better than predicting none.", "caveats": ["By our own rule, a cell is partly crystallised if its cations' strongest Bragg peak is over half a perfect crystal's. Glassy ones have 0.15 to 0.4 of it, and some lie between.", "The hybrid's gaps of these glasses can miss those of real films by about 2 eV either way. Silica's is 9.9 eV against a measured 8.9 (Afanas'ev and Stesmans, 2000), and MgO's barriers on GaN are 2.3 eV for holes and 0.1 for electrons, against a measured 1.2 and 2.8 (Supardan and colleagues, 2019)."], "quench_ps": 13.8, "partly_crystallised": false, "strongest_bragg_peak_of_the_cations": 0.452, "barriers_ev": {"electrons": 1.863, "holes": 0.817}, "r2scan_gap_at_one_k_point_ev": 2.278, "largest_force_left_ev_angstrom": 0.15, "structure_from_learned_potential": {"lattice_angstrom": [[9.567, 5.524, 0.0], [-9.567, 5.524, 0.0], [0.0, 0.0, 46.747]], "sites_fractional": [["Ga", 0.0012, 0.4992, 0.5989], ["Ga", 0.1706, 0.8371, 0.5989], ["Ga", 0.0015, 0.0008, 0.6008], ["Ga", 0.1685, 0.3338, 0.6003], ["Ga", 0.3356, 0.6678, 0.6005], ["Ga", 0.3349, 0.1681, 0.6011], ["Ga", 0.5008, 0.5005, 0.5999], ["Ga", 0.6677, 0.8328, 0.6003], ["Ga", 0.501, 0.0003, 0.6], ["Ga", 0.6693, 0.3334, 0.6006], ["Ga", 0.8342, 0.6684, 0.5985], ["Ga", 0.8356, 0.1681, 0.5999], ["N", 0.1688, 0.6679, 0.5865], ["N", 0.3362, 0.0034, 0.5862], ["N", 0.1671, 0.1668, 0.5866], ["N", 0.3344, 0.5005, 0.5866], ["N", 0.5015, 0.8327, 0.5863], ["N", 0.5022, 0.3338, 0.587], ["N", 0.6668, 0.6669, 0.5861], ["N", 0.8345, 0.9999, 0.5868], ["N", 0.6684, 0.1675, 0.5866], ["N", 0.8351, 0.5012, 0.5861], ["N", 0.0019, 0.8354, 0.5862], ["N", 0.0022, 0.3336, 0.5862], ["Ga", 0.1673, 0.6669, 0.5446], ["Ga", 0.3341, 0.001, 0.5446], ["Ga", 0.1668, 0.1666, 0.5449], ["Ga", 0.3334, 0.5001, 0.5448], ["Ga", 0.5002, 0.8331, 0.5447], ["Ga", 0.5002, 0.3331, 0.545], ["Ga", 0.6663, 0.6667, 0.5444], ["Ga", 0.8336, 0.9999, 0.5449], ["Ga", 0.6669, 0.1668, 0.5448], ["Ga", 0.8333, 0.4998, 0.5444], ["Ga", 0.0004, 0.834, 0.5445], ["Ga", 0.0004, 0.3331, 0.5445], ["N", 0.0, 0.5, 0.5309], ["N", 0.1667, 0.8333, 0.5309], ["N", 0.0, 0.0, 0.5309], ["N", 0.1667, 0.3333, 0.5309], ["N", 0.3333, 0.6667, 0.5309], ["N", 0.3333, 0.1667, 0.5309], ["N", 0.5, 0.5, 0.5309], ["N", 0.6667, 0.8333, 0.5309], ["N", 0.5, 0.0, 0.5309], ["N", 0.6667, 0.3333, 0.5309], ["N", 0.8333, 0.6667, 0.5309], ["N", 0.8333, 0.1667, 0.5309], ["Ga", 0.0, 0.5, 0.4891], ["Ga", 0.1667, 0.8333, 0.4891], ["Ga", 0.0, 0.0, 0.4891], ["Ga", 0.1667, 0.3333, 0.4891], ["Ga", 0.3333, 0.6667, 0.4891], ["Ga", 0.3333, 0.1667, 0.4891], ["Ga", 0.5, 0.5, 0.4891], ["Ga", 0.6667, 0.8333, 0.4891], ["Ga", 0.5, 0.0, 0.4891], ["Ga", 0.6667, 0.3333, 0.4891], ["Ga", 0.8333, 0.6667, 0.4891], ["Ga", 0.8333, 0.1667, 0.4891], ["N", 0.1667, 0.6667, 0.4754], ["N", 0.3333, 1.0, 0.4754], ["N", 0.1667, 0.1667, 0.4754], ["N", 0.3333, 0.5, 0.4754], ["N", 0.5, 0.8333, 0.4754], ["N", 0.5, 0.3333, 0.4754], ["N", 0.6667, 0.6667, 0.4754], ["N", 0.8333, 1.0, 0.4754], ["N", 0.6667, 0.1667, 0.4754], ["N", 0.8333, 0.5, 0.4754], ["N", 0.0, 0.8333, 0.4754], ["N", 1.0, 0.3333, 0.4754], ["Ga", 0.1667, 0.6667, 0.4335], ["Ga", 0.3333, 1.0, 0.4335], ["Ga", 0.1667, 0.1667, 0.4335], ["Ga", 0.3333, 0.5, 0.4335], ["Ga", 0.5, 0.8333, 0.4335], ["Ga", 0.5, 0.3333, 0.4335], ["Ga", 0.6667, 0.6667, 0.4335], ["Ga", 0.8333, 1.0, 0.4335], ["Ga", 0.6667, 0.1667, 0.4335], ["Ga", 0.8333, 0.5, 0.4335], ["Ga", 0.0, 0.8333, 0.4335], ["Ga", 1.0, 0.3333, 0.4335], ["N", 0.0, 0.5, 0.4198], ["N", 0.1667, 0.8333, 0.4198], ["N", 0.0, 0.0, 0.4198], ["N", 0.1667, 0.3333, 0.4198], ["N", 0.3333, 0.6667, 0.4198], ["N", 0.3333, 0.1667, 0.4198], ["N", 0.5, 0.5, 0.4198], ["N", 0.6667, 0.8333, 0.4198], ["N", 0.5, 0.0, 0.4198], ["N", 0.6667, 0.3333, 0.4198], ["N", 0.8333, 0.6667, 0.4198], ["N", 0.8333, 0.1667, 0.4198], ["Ga", 0.0, 0.5, 0.378], ["Ga", 0.1667, 0.8333, 0.378], ["Ga", 0.0, 0.0, 0.378], ["Ga", 0.1667, 0.3333, 0.378], ["Ga", 0.3333, 0.6667, 0.378], ["Ga", 0.3333, 0.1667, 0.378], ["Ga", 0.5, 0.5, 0.378], ["Ga", 0.6667, 0.8333, 0.378], ["Ga", 0.5, 0.0, 0.378], ["Ga", 0.6667, 0.3333, 0.378], ["Ga", 0.8333, 0.6667, 0.378], ["Ga", 0.8333, 0.1667, 0.378], ["N", 0.1667, 0.6667, 0.3643], ["N", 0.3333, 1.0, 0.3643], ["N", 0.1667, 0.1667, 0.3643], ["N", 0.3333, 0.5, 0.3643], ["N", 0.5, 0.8333, 0.3643], ["N", 0.5, 0.3333, 0.3643], ["N", 0.6667, 0.6667, 0.3643], ["N", 0.8333, 1.0, 0.3643], ["N", 0.6667, 0.1667, 0.3643], ["N", 0.8333, 0.5, 0.3643], ["N", 0.0, 0.8333, 0.3643], ["N", 1.0, 0.3333, 0.3643], ["H", 0.3333, 1.0, 0.3425], ["H", 0.1667, 0.1667, 0.3425], ["H", 0.3333, 0.5, 0.3425], ["H", 0.5, 0.8333, 0.3425], ["H", 0.6667, 0.6667, 0.3425], ["H", 0.6667, 0.1667, 0.3425], ["H", 0.8333, 0.5, 0.3425], ["H", 0.0, 0.8333, 0.3425], ["H", 1.0, 0.3333, 0.3425], ["Ga", 0.0053, 0.4981, 0.0], ["Ga", 0.1684, 0.8299, 0.9996], ["Ga", 0.9976, 0.9956, 0.9994], ["Ga", 0.1684, 0.329, 0.0096], ["Ga", 0.3343, 0.6621, 0.9986], ["Ga", 0.3323, 0.1616, 0.999], ["Ga", 0.5024, 0.4968, 0.9989], ["Ga", 0.6678, 0.8327, 0.0006], ["Ga", 0.5048, 0.001, 0.0014], ["Ga", 0.6723, 0.3336, 0.9973], ["Ga", 0.8333, 0.6655, 0.0015], ["Ga", 0.8363, 0.1634, 0.9989], ["N", 0.1695, 0.6649, 0.0136], ["N", 0.3343, 0.9974, 0.0136], ["N", 0.1657, 0.1606, 0.0145], ["N", 0.3363, 0.4977, 0.0137], ["N", 0.4996, 0.8299, 0.0137], ["N", 0.502, 0.3295, 0.0122], ["N", 0.6648, 0.6636, 0.0142], ["N", 0.835, 0.9993, 0.0141], ["N", 0.6728, 0.1687, 0.0133], ["N", 0.8369, 0.4979, 0.0131], ["N", 0.003, 0.8324, 0.0134], ["N", 0.0004, 0.3295, 0.0143], ["Ga", 0.1673, 0.6669, 0.0553], ["Ga", 0.3333, 0.9993, 0.0554], ["Ga", 0.1666, 0.1631, 0.0567], ["Ga", 0.3366, 0.5028, 0.0564], ["Ga", 0.5001, 0.833, 0.0554], ["Ga", 0.5009, 0.3328, 0.0546], ["Ga", 0.6665, 0.6665, 0.0557], ["Ga", 0.8336, 0.0001, 0.0555], ["Ga", 0.6677, 0.1676, 0.0552], ["Ga", 0.8332, 0.4991, 0.0551], ["Ga", 0.0007, 0.8332, 0.0554], ["Ga", 0.9974, 0.3327, 0.0566], ["N", 0.0, 0.5, 0.0692], ["N", 0.1667, 0.8333, 0.0692], ["N", 0.0, 0.0, 0.0692], ["N", 0.1667, 0.3333, 0.0692], ["N", 0.3333, 0.6667, 0.0692], ["N", 0.3333, 0.1667, 0.0692], ["N", 0.5, 0.5, 0.0692], ["N", 0.6667, 0.8333, 0.0692], ["N", 0.5, 0.0, 0.0692], ["N", 0.6667, 0.3333, 0.0692], ["N", 0.8333, 0.6667, 0.0692], ["N", 0.8333, 0.1667, 0.0692], ["Ga", 0.0, 0.5, 0.1111], ["Ga", 0.1667, 0.8333, 0.1111], ["Ga", 0.0, 0.0, 0.1111], ["Ga", 0.1667, 0.3333, 0.1111], ["Ga", 0.3333, 0.6667, 0.1111], ["Ga", 0.3333, 0.1667, 0.1111], ["Ga", 0.5, 0.5, 0.1111], ["Ga", 0.6667, 0.8333, 0.1111], ["Ga", 0.5, 0.0, 0.1111], ["Ga", 0.6667, 0.3333, 0.1111], ["Ga", 0.8333, 0.6667, 0.1111], ["Ga", 0.8333, 0.1667, 0.1111], ["N", 0.1667, 0.6667, 0.1248], ["N", 0.3333, 1.0, 0.1248], ["N", 0.1667, 0.1667, 0.1248], ["N", 0.3333, 0.5, 0.1248], ["N", 0.5, 0.8333, 0.1248], ["N", 0.5, 0.3333, 0.1248], ["N", 0.6667, 0.6667, 0.1248], ["N", 0.8333, 1.0, 0.1248], ["N", 0.6667, 0.1667, 0.1248], ["N", 0.8333, 0.5, 0.1248], ["N", 0.0, 0.8333, 0.1248], ["N", 1.0, 0.3333, 0.1248], ["Ga", 0.1667, 0.6667, 0.1667], ["Ga", 0.3333, 1.0, 0.1667], ["Ga", 0.1667, 0.1667, 0.1667], ["Ga", 0.3333, 0.5, 0.1667], ["Ga", 0.5, 0.8333, 0.1667], ["Ga", 0.5, 0.3333, 0.1667], ["Ga", 0.6667, 0.6667, 0.1667], ["Ga", 0.8333, 1.0, 0.1667], ["Ga", 0.6667, 0.1667, 0.1667], ["Ga", 0.8333, 0.5, 0.1667], ["Ga", 0.0, 0.8333, 0.1667], ["Ga", 1.0, 0.3333, 0.1667], ["N", 0.0, 0.5, 0.1804], ["N", 0.1667, 0.8333, 0.1804], ["N", 0.0, 0.0, 0.1804], ["N", 0.1667, 0.3333, 0.1804], ["N", 0.3333, 0.6667, 0.1804], ["N", 0.3333, 0.1667, 0.1804], ["N", 0.5, 0.5, 0.1804], ["N", 0.6667, 0.8333, 0.1804], ["N", 0.5, 0.0, 0.1804], ["N", 0.6667, 0.3333, 0.1804], ["N", 0.8333, 0.6667, 0.1804], ["N", 0.8333, 0.1667, 0.1804], ["Ga", 0.0, 0.5, 0.2222], ["Ga", 0.1667, 0.8333, 0.2222], ["Ga", 0.0, 0.0, 0.2222], ["Ga", 0.1667, 0.3333, 0.2222], ["Ga", 0.3333, 0.6667, 0.2222], ["Ga", 0.3333, 0.1667, 0.2222], ["Ga", 0.5, 0.5, 0.2222], ["Ga", 0.6667, 0.8333, 0.2222], ["Ga", 0.5, 0.0, 0.2222], ["Ga", 0.6667, 0.3333, 0.2222], ["Ga", 0.8333, 0.6667, 0.2222], ["Ga", 0.8333, 0.1667, 0.2222], ["N", 0.1667, 0.6667, 0.2359], ["N", 0.3333, 1.0, 0.2359], ["N", 0.1667, 0.1667, 0.2359], ["N", 0.3333, 0.5, 0.2359], ["N", 0.5, 0.8333, 0.2359], ["N", 0.5, 0.3333, 0.2359], ["N", 0.6667, 0.6667, 0.2359], ["N", 0.8333, 1.0, 0.2359], ["N", 0.6667, 0.1667, 0.2359], ["N", 0.8333, 0.5, 0.2359], ["N", 0.0, 0.8333, 0.2359], ["N", 1.0, 0.3333, 0.2359], ["H", 0.3333, 1.0, 0.2577], ["H", 0.1667, 0.1667, 0.2577], ["H", 0.3333, 0.5, 0.2577], ["H", 0.5, 0.8333, 0.2577], ["H", 0.6667, 0.6667, 0.2577], ["H", 0.6667, 0.1667, 0.2577], ["H", 0.8333, 0.5, 0.2577], ["H", 0.0, 0.8333, 0.2577], ["H", 1.0, 0.3333, 0.2577], ["O", 0.4636, 0.0437, 0.8038], ["Sc", 0.1792, 0.0075, 0.6658], ["Sc", 0.6508, 0.084, 0.8319], ["Sc", 0.1843, 0.161, 0.8788], ["Sc", 0.3405, 0.8425, 0.666], ["O", 0.8378, 0.0063, 0.6866], ["O", 0.4885, 0.5615, 0.7472], ["O", 0.724, 0.8165, 0.9077], ["Sc", 0.8294, 0.7453, 0.8853], ["O", 0.7533, 0.1913, 0.7949], ["O", 0.1709, 0.3365, 0.6403], ["Sc", 0.6626, 0.9984, 0.6617], ["O", 0.3912, 0.3691, 0.8153], ["O", 0.7337, 0.0642, 0.9069], ["Sc", 0.755, 0.3811, 0.7695], ["La", 0.0957, 0.3503, 0.9347], ["Sc", 0.3728, 0.8276, 0.8164], ["O", 0.5785, 0.3672, 0.7498], ["O", 0.8456, 0.5155, 0.6863], ["Sc", 0.8377, 0.9947, 0.935], ["O", 0.4245, 0.0062, 0.7456], ["O", 0.5049, 0.5006, 0.9593], ["O", 0.8521, 0.1657, 0.9588], ["O", 0.581, 0.2147, 0.8497], ["O", 0.6409, 0.672, 0.7939], ["Sc", 0.6243, 0.5316, 0.7237], ["O", 0.1565, 0.6685, 0.684], ["O", 0.334, 0.6575, 0.9595], ["O", 0.9205, 0.514, 0.7997], ["O", 0.0073, 0.3342, 0.6868], ["O", 0.2454, 0.6203, 0.8278], ["Sc", 0.5915, 0.0461, 0.7702], ["O", 0.5907, 0.8902, 0.804], ["Sc", 0.0842, 0.0548, 0.7485], ["O", 0.9841, 0.1673, 0.7418], ["O", 0.6738, 0.6662, 0.6874], ["O", 0.9984, 0.8186, 0.6855], ["O", 0.1282, 0.3998, 0.7829], ["Sc", 0.5865, 0.8765, 0.8842], ["O", 0.0997, 0.6255, 0.7468], ["Sc", 0.3579, 0.8318, 0.9441], ["O", 0.0136, 0.1233, 0.9074], ["Sc", 0.3401, 0.3346, 0.6651], ["La", 0.3163, 0.4768, 0.8473], ["La", 0.9437, 0.7613, 0.7913], ["O", 0.1736, 0.1721, 0.6869], ["O", 0.8346, 0.6729, 0.6386], ["O", 0.6875, 0.8386, 0.9616], ["O", 0.8169, 0.6014, 0.7468], ["Sc", 0.2513, 0.8347, 0.7562], ["O", 0.8221, 0.6619, 0.9623], ["O", 0.755, 0.9844, 0.8527], ["Sc", 0.681, 0.7933, 0.83], ["Sc", 0.6668, 0.6672, 0.9413], ["O", 0.0819, 0.8631, 0.7451], ["O", 0.6723, 0.8292, 0.6405], ["O", 0.5602, 0.1914, 0.9075], ["Sc", 0.0084, 0.1708, 0.6652], ["O", 0.5042, 0.5022, 0.64], ["O", 0.303, 0.1101, 0.8523], ["O", 0.9965, 0.7972, 0.9092], ["O", 0.8323, 0.7358, 0.8419], ["Sc", 0.5241, 0.4617, 0.7836], ["Sc", 0.5008, 0.669, 0.6671], ["La", 0.4588, 0.3064, 0.928], ["Sc", 0.8017, 0.1067, 0.7224], ["O", 0.2999, 0.1487, 0.9607], ["O", 0.3354, 0.6638, 0.6405], ["O", 0.6378, 0.3827, 0.8037], ["O", 0.9908, 0.9918, 0.787], ["O", 0.003, 0.4969, 0.639], ["O", 0.322, 0.1727, 0.6402], ["Sc", 0.4201, 0.053, 0.88], ["Sc", 0.0074, 0.6713, 0.6587], ["O", 0.2565, 0.2296, 0.7517], ["O", 0.1735, 0.8419, 0.6387], ["O", 0.3022, 0.3513, 0.8948], ["O", 0.841, 0.1711, 0.6397], ["O", 0.4769, 0.9322, 0.8539], ["Sc", 0.4384, 0.1997, 0.8212], ["Sc", 0.6741, 0.5004, 0.6611], ["O", 0.501, 0.984, 0.6388], ["O", 0.6989, 0.16, 0.6882], ["O", 0.7143, 0.2171, 0.7426], ["O", 0.6851, 0.3322, 0.9575], ["La", 0.9723, 0.1921, 0.8027], ["O", 0.515, 0.0057, 0.9619], ["Sc", 0.1689, 0.5052, 0.6652], ["O", 0.3288, 0.4984, 0.6867], ["La", 0.2071, 0.3876, 0.7357], ["O", 0.9718, 0.3709, 0.9027], ["O", 0.9972, 0.9991, 0.96], ["O", 0.6909, 0.3504, 0.6399], ["La", 0.5091, 0.1751, 0.7123], ["O", 0.5204, 0.3822, 0.6908], ["Sc", 0.9036, 0.1796, 0.8771], ["Sc", 0.8385, 0.8365, 0.667], ["O", 0.1772, 0.829, 0.9589], ["O", 0.8471, 0.2608, 0.8455], ["O", 0.0002, 0.999, 0.641], ["Sc", 0.55, 0.7568, 0.7669], ["O", 0.6673, 0.9399, 0.7463], ["O", 0.1774, 0.7962, 0.7971], ["O", 0.7206, 0.5629, 0.9063], ["O", 0.3227, 0.9894, 0.6874], ["La", 0.9131, 0.566, 0.9323], ["Sc", 0.127, 0.577, 0.7905], ["Sc", 0.1338, 0.9641, 0.937], ["O", 0.0227, 0.4815, 0.9613], ["La", 0.7878, 0.4235, 0.8422], ["O", 0.0848, 0.2301, 0.8506], ["Sc", 0.837, 0.3343, 0.666], ["Sc", 0.9852, 0.6746, 0.7212], ["O", 0.5046, 0.8358, 0.6841], ["Sc", 0.6668, 0.1556, 0.9371], ["O", 0.5337, 0.6968, 0.8584], ["O", 0.3615, 0.7394, 0.7737], ["O", 0.4246, 0.8791, 0.9056], ["O", 0.2695, 0.071, 0.9063]]}, "structure_after_r2scan": {"lattice_angstrom": [[9.567, 5.524, 0.0], [-9.567, 5.524, 0.0], [0.0, 0.0, 46.747]], "sites_fractional": [["Ga", 0.9991, 0.5001, 0.599], ["Ga", 0.1686, 0.8378, 0.5991], ["Ga", 0.9997, 0.0019, 0.6011], ["Ga", 0.1663, 0.3337, 0.6003], ["Ga", 0.3339, 0.6686, 0.6001], ["Ga", 0.3328, 0.1686, 0.6013], ["Ga", 0.4987, 0.501, 0.5998], ["Ga", 0.6659, 0.8339, 0.6003], ["Ga", 0.4993, 0.0011, 0.6], ["Ga", 0.6676, 0.3342, 0.6008], ["Ga", 0.8323, 0.6692, 0.5988], ["Ga", 0.8339, 0.1691, 0.6003], ["N", 0.167, 0.6688, 0.5864], ["N", 0.3346, 0.0041, 0.5863], ["N", 0.1654, 0.1672, 0.5867], ["N", 0.3323, 0.5007, 0.5865], ["N", 0.5002, 0.8338, 0.5862], ["N", 0.5005, 0.3343, 0.5871], ["N", 0.665, 0.6677, 0.5862], ["N", 0.833, 0.0012, 0.587], ["N", 0.6672, 0.1684, 0.5867], ["N", 0.8332, 0.502, 0.5861], ["N", 0.0001, 0.8364, 0.5864], ["N", 0.0004, 0.3342, 0.5863], ["Ga", 0.167, 0.667, 0.5447], ["Ga", 0.3339, 0.0012, 0.5448], ["Ga", 0.1665, 0.1666, 0.5451], ["Ga", 0.3331, 0.5, 0.5448], ["Ga", 0.5002, 0.8334, 0.5448], ["Ga", 0.5, 0.3331, 0.5452], ["Ga", 0.6662, 0.6669, 0.5446], ["Ga", 0.8335, 0.0002, 0.5451], ["Ga", 0.6668, 0.167, 0.545], ["Ga", 0.833, 0.5, 0.5446], ["Ga", 0.0001, 0.8342, 0.5447], ["Ga", 0.0002, 0.3331, 0.5447], ["N", 0.0, 0.5, 0.5309], ["N", 0.1667, 0.8333, 0.5309], ["N", 0.0, 0.0, 0.5309], ["N", 0.1667, 0.3333, 0.5309], ["N", 0.3333, 0.6667, 0.5309], ["N", 0.3333, 0.1667, 0.5309], ["N", 0.5, 0.5, 0.5309], ["N", 0.6667, 0.8333, 0.5309], ["N", 0.5, 0.0, 0.5309], ["N", 0.6667, 0.3333, 0.5309], ["N", 0.8333, 0.6667, 0.5309], ["N", 0.8333, 0.1667, 0.5309], ["Ga", 0.0, 0.5, 0.4891], ["Ga", 0.1667, 0.8333, 0.4891], ["Ga", 0.0, 0.0, 0.4891], ["Ga", 0.1667, 0.3333, 0.4891], ["Ga", 0.3333, 0.6667, 0.4891], ["Ga", 0.3333, 0.1667, 0.4891], ["Ga", 0.5, 0.5, 0.4891], ["Ga", 0.6667, 0.8333, 0.4891], ["Ga", 0.5, 0.0, 0.4891], ["Ga", 0.6667, 0.3333, 0.4891], ["Ga", 0.8333, 0.6667, 0.4891], ["Ga", 0.8333, 0.1667, 0.4891], ["N", 0.1667, 0.6667, 0.4754], ["N", 0.3333, 1.0, 0.4754], ["N", 0.1667, 0.1667, 0.4754], ["N", 0.3333, 0.5, 0.4754], ["N", 0.5, 0.8333, 0.4754], ["N", 0.5, 0.3333, 0.4754], ["N", 0.6667, 0.6667, 0.4754], ["N", 0.8333, 1.0, 0.4754], ["N", 0.6667, 0.1667, 0.4754], ["N", 0.8333, 0.5, 0.4754], ["N", 0.0, 0.8333, 0.4754], ["N", 1.0, 0.3333, 0.4754], ["Ga", 0.1667, 0.6667, 0.4335], ["Ga", 0.3333, 1.0, 0.4335], ["Ga", 0.1667, 0.1667, 0.4335], ["Ga", 0.3333, 0.5, 0.4335], ["Ga", 0.5, 0.8333, 0.4335], ["Ga", 0.5, 0.3333, 0.4335], ["Ga", 0.6667, 0.6667, 0.4335], ["Ga", 0.8333, 1.0, 0.4335], ["Ga", 0.6667, 0.1667, 0.4335], ["Ga", 0.8333, 0.5, 0.4335], ["Ga", 0.0, 0.8333, 0.4335], ["Ga", 1.0, 0.3333, 0.4335], ["N", 0.0, 0.5, 0.4198], ["N", 0.1667, 0.8333, 0.4198], ["N", 0.0, 0.0, 0.4198], ["N", 0.1667, 0.3333, 0.4198], ["N", 0.3333, 0.6667, 0.4198], ["N", 0.3333, 0.1667, 0.4198], ["N", 0.5, 0.5, 0.4198], ["N", 0.6667, 0.8333, 0.4198], ["N", 0.5, 0.0, 0.4198], ["N", 0.6667, 0.3333, 0.4198], ["N", 0.8333, 0.6667, 0.4198], ["N", 0.8333, 0.1667, 0.4198], ["Ga", 0.0, 0.5, 0.378], ["Ga", 0.1667, 0.8333, 0.378], ["Ga", 0.0, 0.0, 0.378], ["Ga", 0.1667, 0.3333, 0.378], ["Ga", 0.3333, 0.6667, 0.378], ["Ga", 0.3333, 0.1667, 0.378], ["Ga", 0.5, 0.5, 0.378], ["Ga", 0.6667, 0.8333, 0.378], ["Ga", 0.5, 0.0, 0.378], ["Ga", 0.6667, 0.3333, 0.378], ["Ga", 0.8333, 0.6667, 0.378], ["Ga", 0.8333, 0.1667, 0.378], ["N", 0.1667, 0.6667, 0.3643], ["N", 0.3333, 1.0, 0.3643], ["N", 0.1667, 0.1667, 0.3643], ["N", 0.3333, 0.5, 0.3643], ["N", 0.5, 0.8333, 0.3643], ["N", 0.5, 0.3333, 0.3643], ["N", 0.6667, 0.6667, 0.3643], ["N", 0.8333, 1.0, 0.3643], ["N", 0.6667, 0.1667, 0.3643], ["N", 0.8333, 0.5, 0.3643], ["N", 0.0, 0.8333, 0.3643], ["N", 1.0, 0.3333, 0.3643], ["H", 0.3333, 1.0, 0.3425], ["H", 0.1667, 0.1667, 0.3425], ["H", 0.3333, 0.5, 0.3425], ["H", 0.5, 0.8333, 0.3425], ["H", 0.6667, 0.6667, 0.3425], ["H", 0.6667, 0.1667, 0.3425], ["H", 0.8333, 0.5, 0.3425], ["H", 0.0, 0.8333, 0.3425], ["H", 1.0, 0.3333, 0.3425], ["Ga", 0.004, 0.5006, 0.9994], ["Ga", 0.1667, 0.832, 0.9996], ["Ga", 0.9954, 0.9969, 0.9992], ["Ga", 0.1679, 0.3303, 0.0094], ["Ga", 0.3329, 0.6633, 0.9988], ["Ga", 0.3309, 0.163, 0.9988], ["Ga", 0.5014, 0.4977, 0.9987], ["Ga", 0.6663, 0.8329, 0.0005], ["Ga", 0.5028, 0.0012, 0.0015], ["Ga", 0.6706, 0.3348, 0.9971], ["Ga", 0.8321, 0.6657, 0.0005], ["Ga", 0.8336, 0.1639, 0.9987], ["N", 0.1682, 0.6666, 0.0137], ["N", 0.3332, 0.999, 0.0138], ["N", 0.1639, 0.1613, 0.0146], ["N", 0.3357, 0.4989, 0.0138], ["N", 0.4988, 0.8308, 0.0139], ["N", 0.5009, 0.3307, 0.0123], ["N", 0.6646, 0.6643, 0.0141], ["N", 0.8331, 0.0, 0.0141], ["N", 0.6709, 0.1695, 0.0133], ["N", 0.8357, 0.4991, 0.0131], ["N", 0.0006, 0.8332, 0.0133], ["N", 0.9996, 0.331, 0.0139], ["Ga", 0.167, 0.6672, 0.0551], ["Ga", 0.3331, 0.9996, 0.0553], ["Ga", 0.1663, 0.1631, 0.0565], ["Ga", 0.3366, 0.5029, 0.0562], ["Ga", 0.5001, 0.8331, 0.0553], ["Ga", 0.5008, 0.333, 0.0544], ["Ga", 0.6666, 0.6666, 0.0554], ["Ga", 0.8333, 0.0001, 0.0553], ["Ga", 0.6674, 0.1678, 0.055], ["Ga", 0.833, 0.4995, 0.0548], ["Ga", 0.0002, 0.8331, 0.0551], ["Ga", 0.9972, 0.3329, 0.0562], ["N", 0.0, 0.5, 0.0692], ["N", 0.1667, 0.8333, 0.0692], ["N", 0.0, 0.0, 0.0692], ["N", 0.1667, 0.3333, 0.0692], ["N", 0.3333, 0.6667, 0.0692], ["N", 0.3333, 0.1667, 0.0692], ["N", 0.5, 0.5, 0.0692], ["N", 0.6667, 0.8333, 0.0692], ["N", 0.5, 0.0, 0.0692], ["N", 0.6667, 0.3333, 0.0692], ["N", 0.8333, 0.6667, 0.0692], ["N", 0.8333, 0.1667, 0.0692], ["Ga", 0.0, 0.5, 0.1111], ["Ga", 0.1667, 0.8333, 0.1111], ["Ga", 0.0, 0.0, 0.1111], ["Ga", 0.1667, 0.3333, 0.1111], ["Ga", 0.3333, 0.6667, 0.1111], ["Ga", 0.3333, 0.1667, 0.1111], ["Ga", 0.5, 0.5, 0.1111], ["Ga", 0.6667, 0.8333, 0.1111], ["Ga", 0.5, 0.0, 0.1111], ["Ga", 0.6667, 0.3333, 0.1111], ["Ga", 0.8333, 0.6667, 0.1111], ["Ga", 0.8333, 0.1667, 0.1111], ["N", 0.1667, 0.6667, 0.1248], ["N", 0.3333, 1.0, 0.1248], ["N", 0.1667, 0.1667, 0.1248], ["N", 0.3333, 0.5, 0.1248], ["N", 0.5, 0.8333, 0.1248], ["N", 0.5, 0.3333, 0.1248], ["N", 0.6667, 0.6667, 0.1248], ["N", 0.8333, 1.0, 0.1248], ["N", 0.6667, 0.1667, 0.1248], ["N", 0.8333, 0.5, 0.1248], ["N", 0.0, 0.8333, 0.1248], ["N", 1.0, 0.3333, 0.1248], ["Ga", 0.1667, 0.6667, 0.1667], ["Ga", 0.3333, 1.0, 0.1667], ["Ga", 0.1667, 0.1667, 0.1667], ["Ga", 0.3333, 0.5, 0.1667], ["Ga", 0.5, 0.8333, 0.1667], ["Ga", 0.5, 0.3333, 0.1667], ["Ga", 0.6667, 0.6667, 0.1667], ["Ga", 0.8333, 1.0, 0.1667], ["Ga", 0.6667, 0.1667, 0.1667], ["Ga", 0.8333, 0.5, 0.1667], ["Ga", 0.0, 0.8333, 0.1667], ["Ga", 1.0, 0.3333, 0.1667], ["N", 0.0, 0.5, 0.1804], ["N", 0.1667, 0.8333, 0.1804], ["N", 0.0, 0.0, 0.1804], ["N", 0.1667, 0.3333, 0.1804], ["N", 0.3333, 0.6667, 0.1804], ["N", 0.3333, 0.1667, 0.1804], ["N", 0.5, 0.5, 0.1804], ["N", 0.6667, 0.8333, 0.1804], ["N", 0.5, 0.0, 0.1804], ["N", 0.6667, 0.3333, 0.1804], ["N", 0.8333, 0.6667, 0.1804], ["N", 0.8333, 0.1667, 0.1804], ["Ga", 0.0, 0.5, 0.2222], ["Ga", 0.1667, 0.8333, 0.2222], ["Ga", 0.0, 0.0, 0.2222], ["Ga", 0.1667, 0.3333, 0.2222], ["Ga", 0.3333, 0.6667, 0.2222], ["Ga", 0.3333, 0.1667, 0.2222], ["Ga", 0.5, 0.5, 0.2222], ["Ga", 0.6667, 0.8333, 0.2222], ["Ga", 0.5, 0.0, 0.2222], ["Ga", 0.6667, 0.3333, 0.2222], ["Ga", 0.8333, 0.6667, 0.2222], ["Ga", 0.8333, 0.1667, 0.2222], ["N", 0.1667, 0.6667, 0.2359], ["N", 0.3333, 1.0, 0.2359], ["N", 0.1667, 0.1667, 0.2359], ["N", 0.3333, 0.5, 0.2359], ["N", 0.5, 0.8333, 0.2359], ["N", 0.5, 0.3333, 0.2359], ["N", 0.6667, 0.6667, 0.2359], ["N", 0.8333, 1.0, 0.2359], ["N", 0.6667, 0.1667, 0.2359], ["N", 0.8333, 0.5, 0.2359], ["N", 0.0, 0.8333, 0.2359], ["N", 1.0, 0.3333, 0.2359], ["H", 0.3333, 1.0, 0.2577], ["H", 0.1667, 0.1667, 0.2577], ["H", 0.3333, 0.5, 0.2577], ["H", 0.5, 0.8333, 0.2577], ["H", 0.6667, 0.6667, 0.2577], ["H", 0.6667, 0.1667, 0.2577], ["H", 0.8333, 0.5, 0.2577], ["H", 0.0, 0.8333, 0.2577], ["H", 1.0, 0.3333, 0.2577], ["O", 0.4513, 0.0451, 0.8046], ["Sc", 0.1729, 0.0091, 0.6663], ["Sc", 0.634, 0.0907, 0.8337], ["Sc", 0.1622, 0.1581, 0.8784], ["Sc", 0.335, 0.845, 0.6659], ["O", 0.8303, 0.0077, 0.6871], ["O", 0.4574, 0.5589, 0.7455], ["O", 0.7149, 0.8164, 0.9075], ["Sc", 0.8192, 0.7469, 0.8846], ["O", 0.747, 0.1665, 0.7976], ["O", 0.1644, 0.3364, 0.6402], ["Sc", 0.6578, 0.0014, 0.6622], ["O", 0.3571, 0.3523, 0.8178], ["O", 0.7184, 0.0613, 0.9076], ["Sc", 0.7334, 0.4016, 0.7674], ["La", 0.0883, 0.3478, 0.9343], ["Sc", 0.3556, 0.8297, 0.8171], ["O", 0.5554, 0.3698, 0.7473], ["O", 0.8416, 0.5185, 0.686], ["Sc", 0.8266, 0.9943, 0.9346], ["O", 0.4125, 0.0121, 0.7467], ["O", 0.5013, 0.5008, 0.9593], ["O", 0.8422, 0.1635, 0.959], ["O", 0.5454, 0.2155, 0.851], ["O", 0.5775, 0.6429, 0.7961], ["Sc", 0.5994, 0.5355, 0.7231], ["O", 0.1551, 0.6705, 0.683], ["O", 0.3286, 0.6571, 0.96], ["O", 0.8941, 0.5232, 0.7992], ["O", 0.0065, 0.3406, 0.6869], ["O", 0.2263, 0.6222, 0.8276], ["Sc", 0.5819, 0.05, 0.7718], ["O", 0.5597, 0.877, 0.8042], ["Sc", 0.0899, 0.0731, 0.7504], ["O", 0.9789, 0.1681, 0.7407], ["O", 0.6666, 0.6681, 0.6869], ["O", 0.9922, 0.821, 0.6852], ["O", 0.1044, 0.4076, 0.781], ["Sc", 0.5712, 0.8775, 0.8843], ["O", 0.0773, 0.632, 0.7467], ["Sc", 0.3487, 0.8301, 0.9446], ["O", 0.9959, 0.1181, 0.9067], ["Sc", 0.3346, 0.3362, 0.6653], ["La", 0.3001, 0.4807, 0.8484], ["La", 0.9367, 0.7714, 0.7924], ["O", 0.169, 0.1745, 0.6875], ["O", 0.8303, 0.675, 0.6386], ["O", 0.6824, 0.8355, 0.9617], ["O", 0.7942, 0.6051, 0.7463], ["Sc", 0.2365, 0.8401, 0.7558], ["O", 0.817, 0.6578, 0.9615], ["O", 0.7348, 0.9862, 0.8526], ["Sc", 0.6507, 0.7841, 0.8293], ["Sc", 0.6625, 0.6666, 0.9408], ["O", 0.0712, 0.8751, 0.745], ["O", 0.668, 0.8327, 0.6404], ["O", 0.5389, 0.1827, 0.9086], ["Sc", 0.0028, 0.1726, 0.6662], ["O", 0.4993, 0.5038, 0.6397], ["O", 0.2646, 0.0853, 0.8518], ["O", 0.9848, 0.7949, 0.9087], ["O", 0.8083, 0.7309, 0.8407], ["Sc", 0.4618, 0.4297, 0.7809], ["Sc", 0.495, 0.6717, 0.6665], ["La", 0.443, 0.3068, 0.9267], ["Sc", 0.7887, 0.103, 0.7239], ["O", 0.2943, 0.1537, 0.9609], ["O", 0.3323, 0.6665, 0.6398], ["O", 0.5999, 0.3682, 0.8009], ["O", 0.9908, 0.0036, 0.7876], ["O", 0.9979, 0.4988, 0.6388], ["O", 0.3155, 0.1736, 0.6402], ["Sc", 0.3961, 0.0482, 0.8803], ["Sc", 0.0032, 0.6728, 0.6591], ["O", 0.2568, 0.2599, 0.7576], ["O", 0.1684, 0.8441, 0.6387], ["O", 0.281, 0.3502, 0.8951], ["O", 0.8366, 0.1738, 0.6402], ["O", 0.4593, 0.9333, 0.8546], ["Sc", 0.4042, 0.1877, 0.8218], ["Sc", 0.6692, 0.502, 0.6612], ["O", 0.4975, 0.9874, 0.6387], ["O", 0.6965, 0.1631, 0.6895], ["O", 0.7054, 0.2253, 0.7452], ["O", 0.6804, 0.3335, 0.9575], ["La", 0.9655, 0.1952, 0.8033], ["O", 0.5086, 0.0025, 0.9622], ["Sc", 0.1652, 0.5079, 0.6642], ["O", 0.324, 0.5019, 0.6861], ["La", 0.1855, 0.4018, 0.7349], ["O", 0.9573, 0.3689, 0.9044], ["O", 0.9893, 0.9994, 0.9599], ["O", 0.6872, 0.3519, 0.6401], ["La", 0.5043, 0.1775, 0.7124], ["O", 0.5127, 0.3836, 0.69], ["Sc", 0.8833, 0.1839, 0.8772], ["Sc", 0.8322, 0.839, 0.667], ["O", 0.1745, 0.8356, 0.9594], ["O", 0.8121, 0.2711, 0.8499], ["O", 0.9948, 0.0021, 0.6413], ["Sc", 0.5185, 0.7485, 0.7677], ["O", 0.6512, 0.9388, 0.7474], ["O", 0.1616, 0.8036, 0.7972], ["O", 0.7089, 0.5609, 0.9046], ["O", 0.3161, 0.9904, 0.6876], ["La", 0.897, 0.5514, 0.9299], ["Sc", 0.106, 0.5821, 0.7906], ["Sc", 0.1209, 0.9604, 0.9366], ["O", 0.0161, 0.4857, 0.9609], ["La", 0.746, 0.4306, 0.841], ["O", 0.0619, 0.2338, 0.8515], ["Sc", 0.8333, 0.3377, 0.6666], ["Sc", 0.9657, 0.6833, 0.7216], ["O", 0.4995, 0.8382, 0.684], ["Sc", 0.6547, 0.155, 0.9372], ["O", 0.5143, 0.6964, 0.8599], ["O", 0.3313, 0.7328, 0.773], ["O", 0.4052, 0.8726, 0.9058], ["O", 0.2533, 0.0764, 0.9064]]}, "definitions": "The barrier for holes is the channel's valence edge less the insulator's, and that for electrons is the insulator's conduction edge less the channel's. By our own rule, the glass's valence edge passes over one filled level for every 20 anions, which in oxides usually puts it 0.2 to 0.7 eV under the highest, and with nitrogen can put it further. Its conduction edge passes over up to as many empty levels that are spread over fewer than ten atoms.", "run_times": ["r²SCAN and HSE06 on the channel's crystal (4 atoms): 11 s on 16 vCPUs (Intel Xeon).", "melt, quench and vibrations of the glass with PET-MAD, 6 runs (100 atoms): 1,776 to 2,108 s each on 4 vCPUs (AMD EPYC).", "r²SCAN relaxation of the glass in the DFT code, 6 runs (100 atoms): 140 to 471 s each on 16 vCPUs (AMD EPYC, Intel Xeon).", "levels of the glass in the DFT code, once with HSE06 and twice with dielectric-dependent PBE0, 6 runs (100 atoms): 252 to 599 s each on 16 vCPUs (AMD EPYC, Intel Xeon).", "melt and quench of the insulator on the channel with PET-MAD, 10 runs (287 atoms): 689 to 2,045 s each on 16 vCPUs (AMD EPYC, Intel Xeon).", "r²SCAN relaxation of the stack in the DFT code, 10 runs (377 atoms): 352 to 1,118 s each on 16 vCPUs (AMD EPYC, Intel Xeon)."]}